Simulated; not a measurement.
{"formula": "Zr(PO4)F", "space_group": "C2/c", "property": "point defect", "of": {"defect": "F on O's site", "site": ["O", "8f", 0.1553, 0.0084, 0.408]}, "method": {"name": "HSE06 supercell at one k-point, with the atoms held where r²SCAN left them after a search in PBEsol, and corrected for its size", "program": "VASP 6.6.1, with our DFT code for the band gap and the permittivities, and pydefect 0.10.1 for the correction"}, "notes": ["Only the nearest neighbours are listed, so longer bonds may be left out.", "The remaining notes are on the crystal's structure and ground state.", "The gap in r²SCAN is typically 20 to 30% too narrow, by our tests."], "caution": "Some of these results are doubtful; see the notes after them.", "values": {"host_band_gap_eV": 6.13, "stable_charges": [1, -1], "transition_levels": [{"charges": "+1/-1", "above_valence_band_eV": 4.58, "below_conduction_band_eV": 1.55}]}, "structure": {"cell": {"a": 7.717, "b": 7.373, "c": 7.715, "beta": 117.81}, "sites": [["Zr", "4c", 0.25, 0.25, 0], ["P", "4e", 0, 0.1303, 0.25], ["O", "8f", 0.0978, 0.2494, 0.1585], ["O", "8f", 0.1553, 0.0084, 0.408], ["F", "4e", 0, 0.6632, 0.25]], "relaxed_in": "r²SCAN", "starting_structure": "a guess, made by putting other elements into another crystal's structure, and relaxing or resizing it with learned potentials"}, "ground_state": {"method": "r²SCAN", "program": "our DFT code", "energy_above_hull_meV_per_atom": 7, "magnetic_order": "none"}, "notes_on_the_results": {"notes": ["Charges from +1 to −1 were calculated, in a supercell of 70 atoms whose images lie 10.7 Å apart. There, at one mean-value k-point, away from Γ, VASP relaxed 14 defect structures with PBEsol, and then, with r²SCAN, the best at each charge that the defect held. A relaxation stops, often at its first step in the second functional, once it is predicted to gain under 4 meV more in the first or 8 meV in the second, and that gain is counted. One that runs out of steps may have up to 50 meV left. The size correction (after Kumagai and Oba) uses a static permittivity of 7.9 to 10.6 by axis. Of two sites it is on the one that is lowest at a charge of +1, by 0.01 eV in PBEsol. Its other charges were started only there, and on another site its levels may differ.", "VASP then ran HSE06 on three of the defect's structures and on the perfect cell, with the atoms held. Those are the states that were stable in r²SCAN or might become so, and the hybrid hasn't tested any other charge. The valence-band top is the perfect cell's highest level, moved by r²SCAN's step from its k-point to the true top, and the gap of 6.1 eV is HSE06's by our DFT code.", "As the Fermi level rises through the gap, the defect's charge goes from +1 to −1. (+1/−1) lies 4.58 eV above the valence-band top and 1.55 eV below the conduction-band bottom. It takes more than one electron at once (negative U), and there the charge 0 lies 0.76 eV higher.", "Counting from the valence-band top, the study from r²SCAN's energies, in the same gap, has (+1/−1) at 4.48 eV.", "At a charge of +1, it has 1 P at 1.63 Å and 1 Zr at 2.37 Å, where O had 1 P at 1.54 Å and 1 Zr at 2.05 Å. At a charge of −1, it has 1 Zr at 1.95 Å, where O had 1 P at 1.54 Å and 1 Zr at 2.05 Å (of which 1 P is now 2.76 Å away), and lies 1.6 Å off the site.", "HSE06 often makes so wide a gap too narrow, by a few tenths of an eV or, in the widest, by over 2 eV, so levels may lie further from one edge or both than is given, and one just inside the true gap may be missed."], "on_the_method": {"known_error": "This sort of defect wasn't checked systematically, but donors' levels deeper than 0.1 eV were 0.3 eV from measured ones on average, and anion vacancies' 0.5 eV."}}, "run_times": {"this_property": ["Our DFT code, r²SCAN single point (14 atoms, 45 k-points): 8 s on 4 vCPUs (Intel Xeon).", "Our DFT code, HSE06 single point with band energies (14 atoms, 45 k-points, bands at 5 k-points): 53 s on 16 vCPUs (Intel Xeon).", "Our DFT code, r²SCAN single point with band energies (14 atoms, 96 k-points, bands at 4 k-points): 11 s on 4 vCPUs (Intel Xeon).", "Our DFT code, r²SCAN DFPT Γ-point phonons, permittivity and Born charges with their ground state (14 atoms, 45 k-points, further k-points of its own for the field's response): 35 s on 16 vCPUs (Intel Xeon).", "pydefect, finite-size charge corrections, 15 runs: 2 to 3 s each on 4 vCPUs, summing to 33 s.", "Its runs, timed or not, include those on the perfect crystal, and the semilocal search for the defect's structures."]}}